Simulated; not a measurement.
{"formula": "Rb2K2OsO4", "space_group": "C2/m", "property": "band gap", "method": {"name": "HSE06, without phonons or spin–orbit coupling", "program": "dft", "known_error": "In our one test on a magnet of a 4d or 5d metal HSE06's gap was about 2 eV wider than the measured one, and in 44 magnetic insulators of 3d metals it missed by 0.7 eV on average."}, "notes": ["Whether the gap is direct is judged in the zone of the magnetic cell, which is twice as large as the crystal's primitive cell and folds its bands.", "Spin–orbit coupling, which is left out, may change this gap.", "An atomic sphere holds only a third to three quarters of a 4d or 5d ion's spin.", "The remaining notes are on the crystal's structure and ground state.", "The magnetic orders were compared without spin–orbit coupling, which is strong on Os, and can change which is lowest.", "r²SCAN can choose the wrong magnetic order, or give one to a crystal that really has none."], "caution": "The crystal's structure or ground state is in some doubt; see the notes after the results.", "structure": {"cell": {"a": 9.745, "b": 6.405, "c": 6.089, "beta": 108.2}, "sites": [["Rb", "4i", 0.3824, 0, 0.1604], ["K", "4i", 0.1952, 0, 0.5885], ["Os", "2a", 0, 0, 0], ["O", "8j", 0.1107, 0.2087, 0.1982]], "relaxed_in": "r²SCAN", "starting_structure": "a calculated one, made by putting other elements into a structure from the Materials Project or the Crystallography Open Database and relaxing it with the learned potential PET-OMat"}, "values": {"band_gap_eV": 2.11, "gap_type": "indirect", "least_direct_gap_eV": 2.16, "band_gap_with_spin_orbit_eV": null, "sizes_of_the_largest_moments_within_atomic_spheres_μB": {"Os": 0.85, "O": 0.14}}, "ground_state": {"method": "r²SCAN", "program": "dft", "energy_above_hull_meV_per_atom": 3, "band_gap_eV": 0.9, "band_gap_with_spin_orbit_eV": 0.8, "magnetic_order": "antiferromagnetic", "kind_of_order_is_decided_in_this_method": false}, "notes_on_the_results": {"notes": ["HSE06 with spin–orbit coupling isn't set up here for magnets. The change that the coupling makes in r²SCAN would leave a gap of 2.01 eV, but what it does to this partly filled shell there needn't hold in HSE06.", "The remaining notes are on the crystal's structure and ground state.", "The magnetic order is undecided, since the lowest states are too close to rank with confidence.", "The gap depends on the order: in r²SCAN and on the same k-points, another state, with a net moment of 2.0 μB per formula unit, has a gap that is 0.14 eV narrower."]}, "run_times": {"this_property": ["HSE06 single point with band energies (18 atoms, 24 k-points, bands at 4 k-points, spin-polarised): 55 s on 16 vCPUs (Intel Xeon)."]}}